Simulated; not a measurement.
{"formula": "KTl", "space_group": "P6_3/mmc", "property": "electric field gradients and quadrupole couplings", "method": {"name": "r²SCAN", "program": "dft", "known_error": "In our tests on 74 crystals, 83 quadrupole couplings of various elements lay typically 10% from the measured ones, and within 25% four times in five, though small ones can be far off."}, "notes": ["The gradients are for atoms at rest. Vzz is the tensor's principal value of largest size. A coupling is the size of eQVzz/h, for the isotope's tabulated quadrupole moment Q (Stone, IAEA, INDC(NDS)-0833, 2021). A site's number counts its element's sites in the structure's order.", "Spin–orbit coupling is left out, which can move the gradients at and beside Tl. In our tests it moved some heavy elements' by next to nothing, and Bi's in Bi₂Se₃ by over half.", "We haven't compared a gradient at Tl1 and Tl2 with measurement, so the known error doesn't cover it.", "The remaining notes are on the crystal's structure and ground state.", "A real form can lie above another if it is made at high pressure or temperature. DFT can also misrank two forms, as r²SCAN puts rutile above anatase, and hcp Co above bcc."], "caution": "Some of these results are doubtful; see the notes after them.", "values": {"sites": {"K": {"Vzz_1e21_V_per_m2": 0.97, "asymmetry": 0.0, "Vzz_axis": "along c (towards a neighbouring K)", "isotope": "39K", "quadrupole_coupling_size_MHz": 1.41, "highest_NQR_line_MHz": 0.707}, "Tl1": {"Vzz_1e21_V_per_m2": 16.9, "asymmetry": 0.0}, "Tl2": {"Vzz_1e21_V_per_m2": -3.3, "asymmetry": 0.0}}}, "structure": {"cell": {"a": 5.372, "c": 12.526}, "sites": [["K", "4f", "1/3", "2/3", 0.5913], ["Tl", "2b", 0, 0, 0.25], ["Tl", "2c", "1/3", "2/3", 0.25]], "relaxed_in": "r²SCAN", "starting_structure": "a calculated one from the Materials Project"}, "ground_state": {"method": "r²SCAN", "program": "dft", "energy_above_hull_meV_per_atom": 35, "magnetic_order": "none"}, "notes_on_the_results": {"notes": ["At Tl1 and Tl2, a coarser mesh of k-points may change the gradient by up to a quarter, or by 0.04 × 10²¹ V/m² where it is small.", "The remaining notes are on the crystal's structure and ground state.", "The crystal lies 35 meV per atom above another structure of this formula, one from the Materials Project in space group Cmce.", "The ground state's bands, in r²SCAN, touch or overlap only slightly, and that functional can close a real gap.", "Spin–orbit coupling takes the ground state's density of states at the Fermi level from 0.15 to 0.07 per eV per atom."]}, "run_times": {"this_property": ["r²SCAN single point with electric field gradients (8 atoms, 1,575 k-points): 10 s on 16 vCPUs (AMD EPYC).", "r²SCAN single point with electric field gradients (8 atoms, 720 k-points): 16 s on 4 vCPUs (AMD EPYC).", "Together these used 3.7 vCPU-minutes."]}}